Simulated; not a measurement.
{"formula": "Ce2Sn5", "space_group": "Cmmm", "property": "magnetic ground state among collinear orders", "method": {"name": "r²SCAN", "program": "dft", "known_error": "On compounds of Ce, Yb and the actinides in our tests, it told rightly whether a magnet has a net moment or is an antiferromagnet in 29 of 41, and gave moments to 30 of 43 that have no magnetic order."}, "notes": ["The moments are spins alone, and a site's is that within a sphere whose radius is about 0.4 of its atom's shortest bond.", "A label such as Ce1 counts that element's sites, in the structure's order.", "The values with spin–orbit coupling rest on a further run, with no atom moved and the spins started along c. All the others leave it out. A small change in Ce's spin doesn't show that the coupling matters little.", "r²SCAN leaves the 4f electron of trivalent Ce at the Fermi level, which can make an insulator a metal. A partly filled 4f shell has several states in r²SCAN, and a calculation can end in one that is up to 0.1 eV per atom above the lowest.", "r²SCAN can give a metal moments that are too large, or that the real one lacks, and can choose the wrong order.", "The moment on Ce is the spin alone, without the orbital moment, which opposes the spin and is usually larger."], "caution": "Some of these results are doubtful; see the notes after them.", "values": {"magnetic_order": "antiferromagnetic", "kind_of_order_is_decided_in_this_method": false, "net_moment_μB_per_formula_unit": 0.0, "site_moments_μB": {"Ce1": [0.99, -0.99], "Ce2": [0.95, -0.95]}, "with_spin_orbit": {"sizes_of_spin_moments_μB": {"Ce": 0.94}}, "without_it_on_the_same_k_points": {"sizes_of_spin_moments_μB": {"Ce": 0.96}}, "list_of_orders": [{"order": "the ground state's order (spins opposed in half of the Ce1–Ce1 pairs at 4.11 Å, all at 4.67 Å, none of the Ce1–Ce2 pairs at 4.81 Å and none of the Ce2–Ce2 pairs at 4.87 Å)", "energy_meV_per_magnetic_atom": -1.1}, {"order": "spins opposed in all of the Ce1–Ce1 pairs at 4.11 Å, none at 4.67 Å, none of the Ce1–Ce2 pairs at 4.81 Å and none of the Ce2–Ce2 pairs at 4.87 Å", "energy_meV_per_magnetic_atom": -0.7}, {"order": "spins opposed in all of the Ce1–Ce1 pairs at 4.11 Å, none at 4.67 Å, half of the Ce1–Ce2 pairs at 4.81 Å and none of the Ce2–Ce2 pairs at 4.87 Å", "energy_meV_per_magnetic_atom": -0.5}, {"order": "parallel spins", "energy_meV_per_magnetic_atom": 0}]}, "structure": {"cell": {"a": 4.575, "b": 35.619, "c": 4.689}, "sites": [["Ce", "4i", 0, 0.2983, 0], ["Ce", "4i", 0, 0.4322, 0], ["Sn", "2a", 0, 0, 0], ["Sn", "2c", 0.5, 0, 0.5], ["Sn", "4i", 0, 0.1361, 0], ["Sn", "4j", 0, 0.0712, 0.5], ["Sn", "4j", 0, 0.2224, 0.5], ["Sn", "4j", 0, 0.363, 0.5]], "relaxed_in": "r²SCAN", "starting_structure": "a calculated one from the Materials Project"}, "ground_state": {"method": "r²SCAN", "program": "dft", "energy_above_hull_meV_per_atom": 0}, "notes_on_the_results": {"notes": ["By their coarse meshes of k-points, the list's energies can be several meV off.", "Learned potentials relaxed some other structures of this formula and put them higher, and DFT didn't calculate them, so one may still be lower.", "The magnetic order is undecided, since the lowest states are too close to rank with confidence. One of them has a net moment of 2.0 μB per formula unit, and the values are for another. Spins are opposed in half of the Ce1–Ce1 pairs at 4.13 Å and in all at 4.57 Å.", "This is the lowest state found from 28 collinear starts. The list's distances and energies, per Ce, are from rougher runs with fewer k-points, on the structure relaxed from parallel spins. With the two compared states relaxed and with the full k-points, this state lies 2.5 meV per Ce below parallel spins. The list leaves out further states, from +0.6 up."]}}